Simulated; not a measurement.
{"formula": "CsOH·2H2O", "space_group": "Pca2_1", "property": "a calculation that gave no result", "of": {"calculation": "Bader's analysis"}, "method": {"name": "Bader's analysis, for the crystal as relaxed in r²SCAN", "program": "dft"}, "notes": ["The remaining notes are on the crystal's structure and ground state.", "The gap in r²SCAN is typically 20 to 30% too narrow, by our tests."], "structure": {"cell": {"a": 13.205, "b": 6.745, "c": 9.038}, "sites": [["Cs", "4a", 0.0797, 0.0623, 0], ["Cs", "4a", 0.154, 0.4028, 0.3882], ["O", "4a", 0.0093, 0.3114, 0.6728], ["O", "4a", 0.0597, 0.6843, 0.7395], ["O", "4a", 0.1255, 0.5251, 0.0047], ["O", "4a", 0.1448, 0.8955, 0.3614], ["O", "4a", 0.197, 0.1921, 0.6934], ["O", "4a", 0.2287, 0.8069, 0.6252], ["H", "4a", 0.0341, 0.7507, 0.2454], ["H", "4a", 0.0439, 0.5447, 0.7108], ["H", "4a", 0.0719, 0.5864, 0.0708], ["H", "4a", 0.108, 0.5795, 0.9071], ["H", "4a", 0.1267, 0.7213, 0.692], ["H", "4a", 0.1232, 0.2265, 0.686], ["H", "4a", 0.1777, 0.8663, 0.4588], ["H", "4a", 0.1962, 0.8669, 0.2844], ["H", "4a", 0.2051, 0.0529, 0.6644], ["H", "4a", 0.2246, 0.707, 0.0889]], "relaxed_in": "r²SCAN", "starting_structure": "a measured one from the Crystallography Open Database"}, "ground_state": {"method": "r²SCAN", "program": "dft", "energy_above_hull_meV_per_atom": 0, "magnetic_order": "none"}, "notes_on_the_results": {"notes": ["The DFT code has no result, since this run didn't finish."]}, "run_times": {"this_calculation": ["r²SCAN single point with Bader charges, stopped by an error, 3 runs (72 atoms, 48 k-points): 6.7 to 12 min each on 16 vCPUs (AMD EPYC), summing to 27 min."]}}